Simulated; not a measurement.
{"stack_from_the_bottom_up": "Si-terminated CoSi2(111) | 7 atomic planes of N-terminated rock-salt TaN(111) | Si-terminated CoSi2(111)", "subject": "The electrical resistance and the adhesion of a thin crystalline layer between two conductors, as at the floor of a via in a chip's wiring.", "series": ["Conductors on both sides of 7 atomic planes of N-terminated rock-salt TaN(111) (what changes is the conductor, and with it the match of the lattices)", "Liners between two crystals of Si-terminated CoSi2(111) (what changes is the liner, which is one sheet, a film of about 1 nm, or a few such films)"], "method": {"structure": "Plane-wave PAW r²SCAN in our DFT code, at 0 K, with a smooth cutoff centred on 510 eV and no spin–orbit coupling. The slab has 307 atoms and 110 Å², with vacuum beyond it and a dipole correction. Its crystals share one plane lattice, at which each bulk was relaxed along the normal. Each lead's outer planes keep that bulk's spacing, and the upper ones move as one block. The rest was relaxed with 8 k-points in the plane and 0.2 eV of Gaussian smearing, without spin.", "search": "The search had two stages. In the first, the learned potentials PET-MAD-XS and PET-MAD tried 540 relaxations and short anneals. Those varied each crystal's translation and twin, and the number of each lead's atoms at its face (by whole formula units), which come from or go to its bulk. They kept only unmixed forms whose crystals stayed near their sites beneath their outermost atoms, of which r²SCAN relaxed 7. But this face of TaN can rebuild, so in the second stage it relaxed 15 starts that were made by a fixed rule. Under a perfect face of the conductor, one Ta atom of the outer plane, or about a third, two thirds or all of them, were lifted 1.9 Å, through the N plane. In another start that N plane was slipped sideways. Each was done at both of the film's faces. One more Ta was lifted in the first stage's lowest form, and in the second's for as long as that gained. A face that then had several out was tried with one fewer and with none. A slip that ended low was tried with the first stage's other counts of atoms too. On the relaxations' k-points the second stage's lowest ended 0.46 J/m² (50% of the least work that is given) under the first's, and the lowest on finer k-points is given. Each of those starts had one translation and twin, so a lower form may well exist, and no barrier to rebuilding was calculated. The quoted tests of the search, the relaxed depth and the occupations don't cover a rebuilt form such as this one. The faces' cuts, their orientation and the repeat were chosen, and no deeper mixing or reaction was tried.", "resistance": "Landauer transmission at zero bias between two semi-infinite perfect crystals, from plane-wave PAW DFT in our DFT code, in r²SCAN, PBEsol and LAK (the meta-GGA of Lebeda, Aschebrock and Kümmel), all on one structure. The junction's potential comes from a slab of 469 atoms, with about 15 Å or more of each crystal, k-points that span 38 Å or more, a Gaussian smearing of 0.1 eV and no search for lower electronic states. Each crystal's potential comes from a bulk run of its own. The plane waves fade out smoothly around 510 eV in r²SCAN, 480 eV in PBEsol and 570 eV in LAK. The conductance per area, G, is averaged over the electrons' energies at 300 K, with the atoms at rest, and is summed over 329 inequivalent k-points in r²SCAN, which the program refined. With G₁ and G₂ the perfect crystals' ballistic conductances, the specific resistance is 1/G − (1/G₁ + 1/G₂)/2, a formula that takes the arriving electrons' directions to be randomised. 1 fΩ m² is 10⁻¹⁵ Ω m².", "adhesion": "The work of adhesion parts two materials. A bare lead is left with a perfect, pure face, for which any atoms come from or go to its bulk, and a film stays on its other side. The film's lower face was relaxed bare both from its form in the stack and with its outer three planes put back on their sites. The first ended 0.55 J/m² (52% of that work) higher, and the second is used. The film's upper face was relaxed bare both from its form in the stack and with its outer three planes put back on their sites. The first ended 0.81 J/m² (88% of that work) higher, and the second is used. Each half keeps the stack's plane lattice, and was shaken and relaxed by r²SCAN, with no search for reconstructions. The energies are single points with 16 k-points and 0.15 eV of smearing, extrapolated to none, each with a search for lower electronic states, which tries other magnetic orders in r²SCAN only. PBEsol and RPBE use r²SCAN's structures, scaled evenly to their own mean volume of the two leads."}, "checks_and_errors": {"resistance": "This method missed its lab check. On sharp joins of 27 pairs of elemental metals, the main method differed from the resistances measured in cold, mostly sputtered multilayers by a factor of 1.8 on average, with 16 too high, and several off by over threefold. A magnet counted by a quarter of the sum of its two spins' resistances. Without the 4 pairs that mix most in those samples the mean factor was 1.6. Where two pairs' measurements differ by over 75%, it ordered them rightly 83% of the time. Through a layer of h-BN it was many orders of magnitude under the one measurement, whose transferred sheet may not have been in clean contact. We found no usable measurement for a conducting liner, a residue or a compound's join. As a second code, SIESTA with TBtrans repeated 88 of our smaller junctions in PBEsol, on the same structures and by the same formula. Of those, 53 had a liner or residue, and 81 were drawn at random. It gave no result on 2 more. It hadn't finished 2 more. Our DFT code's whole resistance differed from SIESTA's by a median 1.9%, and by at most 17%.", "adhesion": "Works of adhesion missed our lab check, on 12 similar pairs, nearly all with Cu. Clean cells at 0 K differed from the measurements, most of which were made hot, by 99% of their size on average (10 too high).", "our_tests_of_these_stacks": "In 12 stacks, longer leads with refined k-points moved the resistance by under 4%, but by 9% through graphene. In eight, denser k-points moved the work by under 1%. Relaxing 4 Å more of each lead moved the work by up to 3%, and the resistance by up to 4% in six joins and by 5, 9 and 21% through three crystalline films. In 11 such stacks drawn at random, a search of twice the effort from another seed found a form over 0.01 J/m² lower once, by 0.08 J/m². The match matters more: Mo(001) | TiN(001) | Mo(001) had about three times the resistance and twice the adhesion with Mo[100] along TiN[110], atom for atom, as with their cube axes aligned, at 8:9 cells. ", "limits": "The film has no vacancies or grain boundaries, and its atoms are at rest, so it lacks a real film's own resistivity, and its resistance needn't rise with its thickness. A real liner is often amorphous, off its formula or oxidised. A small repeat has no widely spaced misfit dislocations, and fixes the crystals' orientation and strain. Against most of our conductors the main method rebuilds this face of TaN, which can raise the resistance severalfold or more, while PBEsol often prefers it whole. A real interface needn't reach its lowest form, so the values are only a rough guide to one."}, "layers_in_r²SCAN": {"lower CoSi2": {"crystal": "fluorite", "surface_cells": 9, "principal_strains_in_the_plane_percent": [-0.2, -0.2], "strain_along_the_normal_percent": 0.2}, "TaN": {"crystal": "rock salt", "surface_cells": 13, "principal_strains_in_the_plane_percent": [0.4, 0.4], "height_from_its_lowest_atom_to_its_highest_A": 8.92, "mean_and_largest_distance_of_an_atom_from_its_crystal's_site_A": [0.36, 1.95], "least_angle_between_its_closest_rows_of_metal_or_Si_atoms_and_those_of_the_crystal_below_deg": 14}, "upper CoSi2": {"crystal": "fluorite", "surface_cells": 9, "principal_strains_in_the_plane_percent": [-0.2, -0.2], "strain_along_the_normal_percent": 0.2, "least_angle_between_its_closest_rows_of_metal_or_Si_atoms_and_those_of_the_crystal_below_deg": 14, "orientation": "the lower lead's"}, "atoms_added_to_the_lower_and_the_upper_lead's_perfect_face": [0, 0]}, "resistance": {"by_method": {"r²SCAN": {"specific_resistance_fOhm_m2": 205, "conductance_per_fOhm_m2": 0.004857, "perfect_crystal's_ballistic_conductance_per_fOhm_m2": 0.827, "percent_of_channels_reflected": 99.4, "program's_estimate_of_the_k_sum's_error_in_the_conductance_percent": 1.0}, "PBEsol": {"specific_resistance_fOhm_m2": 141, "conductance_per_fOhm_m2": 0.007027, "perfect_crystal's_ballistic_conductance_per_fOhm_m2": 0.835, "percent_of_channels_reflected": 99.2, "program's_estimate_of_the_k_sum's_error_in_the_conductance_percent": 0.9}, "LAK": {"specific_resistance_fOhm_m2": 205, "conductance_per_fOhm_m2": 0.00486, "perfect_crystal's_ballistic_conductance_per_fOhm_m2": 0.82, "percent_of_channels_reflected": 99.4, "program's_estimate_of_the_k_sum's_error_in_the_conductance_percent": 0.9}}, "range_across_methods_as_percent_of_their_mean": 34.6, "what_it_adds_to_a_via_of_10_by_10_nm_in_r²SCAN_ohm": 2050}, "adhesion": {"lower CoSi2 | TaN": {"work_of_adhesion_J_m2": {"r²SCAN": 1.06, "PBEsol": 0.87, "RPBE": 0.66}, "work_functions_of_the_parted_faces_in_r²SCAN_eV": {"lower half": 5.17, "upper half": 5.29}}, "TaN | upper CoSi2": {"work_of_adhesion_J_m2": {"r²SCAN": 0.92, "PBEsol": 0.74, "RPBE": 0.54}, "work_functions_of_the_parted_faces_in_r²SCAN_eV": {"lower half": 5.26, "upper half": 5.17}}}, "other_low_forms": [{"r²SCAN_energy_over_the_given_form_J_m2": 0.023, "r²SCAN_specific_resistance_fOhm_m2": 135, "doubts": ["Some of these results are doubtful; see the notes after them."], "notes": ["At the TaN's face with the lower CoSi2, 5 of the outer plane's 13 Ta atoms in a repeat lie 1.6 to 1.9 Å out from their sites, beyond the outer N plane's mean height.", "At the TaN's face with the upper CoSi2, 5 of the outer plane's 13 Ta atoms in a repeat lie 1.8 to 2.0 Å out from their sites, beyond the outer N plane's mean height."], "notes_on_the_results": {"doubts": ["In r²SCAN: under 1% of the channels pass, so this is tunnelling, for which the method gives only trends and orders of magnitude."]}}, {"r²SCAN_energy_over_the_given_form_J_m2": 0.462, "PBEsol_single_point_energy_over_the_given_form_J_m2": -0.598, "RPBE_single_point_energy_over_the_given_form_J_m2": 0.743, "r²SCAN_specific_resistance_fOhm_m2": 8.68, "doubts": ["Some of these results are doubtful; see the notes after them."], "notes": ["It's the lowest relaxed form whose crystals are whole, and rebuilt ones that aren't listed may lie under it."], "notes_on_the_results": {"doubts": ["In r²SCAN: a crystal's potential in the slab strays from its bulk's by over 0.15 eV somewhere, so the slab may be too short."]}}], "with_copper_for_comparison": {"Cu(111) | 7 atomic planes of N-terminated rock-salt TaN(111) | Cu(111)": {"specific_resistance_fOhm_m2": {"r²SCAN": 22.6, "PBEsol": 15.2, "LAK": 30.4}, "least_work_of_adhesion_J_m2": {"r²SCAN": 1.38, "PBEsol": 1.23, "RPBE": 0.7}, "notes": ["Its TaN's face is rebuilt, and its lowest whole form has 5.77 fΩ m² in r²SCAN.", "In r²SCAN a form that is only 0.026 J/m² higher has 0.23 times this resistance, so the value hangs on which of them forms.", "In r²SCAN its transmission changes by a factor of 1.6 within 0.1 eV of the Fermi level, so its resistance may be sensitive to the smearing and the functional."]}}, "bonds_and_charges_in_r²SCAN": {"lower CoSi2 | TaN": {"their_ranges_of_heights_A": [0.44, 1.0], "pairs_of_the_two_materials": {"Si-N": {"shortest_A": 2.01, "within_2.18_A": {"per_nm2": 0.9, "mean_A": 2.01}}, "Si-Ta": {"shortest_A": 2.5, "within_3.07_A": {"per_nm2": 8.2, "mean_A": 2.82}}, "Co-N": {"shortest_A": 3.35}, "Co-Ta": {"shortest_A": 2.48, "within_3.3_A": {"per_nm2": 3.6, "mean_A": 2.74}}}, "atoms_at_the_interface": {"lower CoSi2": {"Si": {"atoms": 9, "mean_bader_charge_e": 0.39}}, "TaN": {"N": {"atoms": 13, "mean_bader_charge_e": -1.58}, "Ta": {"atoms": 5, "mean_bader_charge_e": 2.21}}}}, "TaN | upper CoSi2": {"their_ranges_of_heights_A": [1.03, 0.49], "pairs_of_the_two_materials": {"N-Si": {"shortest_A": 2.04, "within_2.18_A": {"per_nm2": 0.9, "mean_A": 2.04}}, "N-Co": {"shortest_A": 3.37}, "Ta-Si": {"shortest_A": 2.51, "within_3.07_A": {"per_nm2": 6.4, "mean_A": 2.8}}, "Ta-Co": {"shortest_A": 2.47, "within_3.3_A": {"per_nm2": 2.7, "mean_A": 2.74}}}, "atoms_at_the_interface": {"TaN": {"Ta": {"atoms": 4, "mean_bader_charge_e": 2.19}, "N": {"atoms": 13, "mean_bader_charge_e": -1.57}}, "upper CoSi2": {"Si": {"atoms": 9, "mean_bader_charge_e": 0.39}}}}, "the leads' deeper relaxed planes": {"lower CoSi2": {"Si": {"atoms": 27, "mean_bader_charge_e": 0.58}, "Co": {"atoms": 9, "mean_bader_charge_e": -1.18}}, "upper CoSi2": {"Si": {"atoms": 27, "mean_bader_charge_e": 0.59}, "Co": {"atoms": 9, "mean_bader_charge_e": -1.19}}}, "net_bader_charge_e_per_nm2": {"lower CoSi2": -1.2, "TaN": 2.0, "upper CoSi2": -0.8}}, "notes": ["In r²SCAN a form that is only 0.023 J/m² higher has 0.66 times this resistance, so the value hangs on which of them forms.", "In r²SCAN its transmission changes by a factor of 2.4 within 0.1 eV of the Fermi level, so its resistance may be sensitive to the smearing and the functional.", "At the TaN's face with the lower CoSi2, 5 of the outer plane's 13 Ta atoms in a repeat lie 1.6 to 1.9 Å out from their sites, beyond the outer N plane's mean height. So that face is N-terminated only as it was cut.", "At the TaN's face with the upper CoSi2, 4 of the outer plane's 13 Ta atoms in a repeat lie 1.8 to 1.9 Å out from their sites, beyond the outer N plane's mean height. So that face is N-terminated only as it was cut.", "In single points by PBEsol, a form with whole crystals is lower.", "The TaN is partly rebuilt, with its atoms 0.4 Å from its crystal's sites on average, and up to 1.9 Å.", "Its work is counted to the lower of two forms of the bare TaN, rebuilt or as cut, and so needn't be that of a quick cleavage. No cut within the TaN was tried, and one may be weaker.", "In r²SCAN, PBEsol and LAK: under 1% of the channels pass, so this is tunnelling, for which the method gives only trends and orders of magnitude.", "The TaN's first layer, whose spacing and charges are given, takes in any Ta that lies as far out as some of its N."], "structure": {"about": "The relaxed slab. Its first 54 atoms and its next 54 are perfect crystal, which the lower and the upper lead continue.", "cell_A": [[11.2537, 0.0, 0.0], [-5.6269, 9.746, 0.0], [0.0, 0.0, 46.0]], "atoms_A": [["Si", 4.22, 6.443, 9.575], ["Si", 2.345, 9.692, 9.575], ["Si", 6.096, 3.195, 9.575], ["Si", -3.282, 6.443, 9.575], ["Si", -5.158, 9.692, 9.575], ["Si", -1.407, 3.195, 9.575], ["Si", 0.469, 6.443, 9.575], ["Si", -1.407, 9.692, 9.575], ["Si", 2.345, 3.195, 9.575], ["Co", 4.22, 4.277, 8.803], ["Co", 2.345, 7.526, 8.803], ["Co", 6.096, 1.029, 8.803], ["Co", 7.971, 4.277, 8.803], ["Co", 6.096, 7.526, 8.803], ["Co", 9.847, 1.029, 8.803], ["Co", 0.469, 4.277, 8.803], ["Co", -1.407, 7.526, 8.803], ["Co", 2.345, 1.029, 8.803], ["Si", 6.096, 5.36, 8.032], ["Si", 4.22, 8.609, 8.032], ["Si", 7.971, 2.112, 8.032], ["Si", -1.407, 5.36, 8.032], ["Si", -3.282, 8.609, 8.032], ["Si", 0.469, 2.112, 8.032], ["Si", 2.345, 5.36, 8.032], ["Si", 0.469, 8.609, 8.032], ["Si", 4.22, 2.112, 8.032], ["Si", 2.345, 7.526, 6.501], ["Si", 6.096, 1.029, 6.501], ["Si", 4.22, 4.277, 6.501], ["Si", 6.096, 7.526, 6.501], ["Si", 9.847, 1.029, 6.501], ["Si", 7.971, 4.277, 6.501], ["Si", -1.407, 7.526, 6.501], ["Si", 2.345, 1.029, 6.501], ["Si", 0.469, 4.277, 6.501], ["Co", 2.345, 5.36, 5.73], ["Co", 0.469, 8.609, 5.73], ["Co", 4.22, 2.112, 5.73], ["Co", 6.096, 5.36, 5.73], ["Co", 4.22, 8.609, 5.73], ["Co", 7.971, 2.112, 5.73], ["Co", -1.407, 5.36, 5.73], ["Co", -3.282, 8.609, 5.73], ["Co", 0.469, 2.112, 5.73], ["Si", 4.22, 6.443, 4.958], ["Si", 2.345, 9.692, 4.958], ["Si", 6.096, 3.195, 4.958], ["Si", -3.282, 6.443, 4.958], ["Si", -5.158, 9.692, 4.958], ["Si", -1.407, 3.195, 4.958], ["Si", 0.469, 6.443, 4.958], ["Si", -1.407, 9.692, 4.958], ["Si", 2.345, 3.195, 4.958], ["Si", 0.916, 1.516, 34.425], ["Si", -0.96, 4.765, 34.425], ["Si", -2.835, 8.014, 34.425], ["Si", 4.667, 1.516, 34.425], ["Si", 2.792, 4.765, 34.425], ["Si", 0.916, 8.014, 34.425], ["Si", 8.418, 1.516, 34.425], ["Si", 6.543, 4.765, 34.425], ["Si", 4.667, 8.014, 34.425], ["Co", 10.294, 0.433, 35.197], ["Co", 8.418, 3.682, 35.197], ["Co", 6.543, 6.931, 35.197], ["Co", 2.792, 0.433, 35.197], ["Co", 0.916, 3.682, 35.197], ["Co", -0.96, 6.931, 35.197], ["Co", 6.543, 0.433, 35.197], ["Co", 4.667, 3.682, 35.197], ["Co", 2.792, 6.931, 35.197], ["Si", -0.96, 2.599, 35.969], ["Si", -2.835, 5.848, 35.969], ["Si", -4.711, 9.096, 35.969], ["Si", 2.792, 2.599, 35.969], ["Si", 0.916, 5.848, 35.969], ["Si", -0.96, 9.096, 35.969], ["Si", 6.543, 2.599, 35.969], ["Si", 4.667, 5.848, 35.969], ["Si", 2.792, 9.096, 35.969], ["Si", 2.792, 0.433, 37.499], ["Si", 0.916, 3.682, 37.499], ["Si", -0.96, 6.931, 37.499], ["Si", 6.543, 0.433, 37.499], ["Si", 4.667, 3.682, 37.499], ["Si", 2.792, 6.931, 37.499], ["Si", 10.294, 0.433, 37.499], ["Si", 8.418, 3.682, 37.499], ["Si", 6.543, 6.931, 37.499], ["Co", -4.711, 9.096, 38.271], ["Co", -0.96, 2.599, 38.271], ["Co", -2.835, 5.848, 38.271], ["Co", -0.96, 9.096, 38.271], ["Co", 2.792, 2.599, 38.271], ["Co", 0.916, 5.848, 38.271], ["Co", 2.792, 9.096, 38.271], ["Co", 6.543, 2.599, 38.271], ["Co", 4.667, 5.848, 38.271], ["Si", 0.916, 1.516, 39.042], ["Si", -0.96, 4.765, 39.042], ["Si", -2.835, 8.014, 39.042], ["Si", 4.667, 1.516, 39.042], ["Si", 2.792, 4.765, 39.042], ["Si", 0.916, 8.014, 39.042], ["Si", 8.418, 1.516, 39.042], ["Si", 6.543, 4.765, 39.042], ["Si", 4.667, 8.014, 39.042], ["N", -3.702, 8.75, 18.424], ["N", -0.683, 7.927, 18.508], ["N", 2.429, 7.396, 17.789], ["N", 5.422, 6.5, 18.517], ["N", -2.757, 5.732, 18.458], ["N", 0.342, 4.959, 18.357], ["N", 3.405, 4.137, 18.183], ["N", 6.261, 3.473, 18.48], ["N", 9.371, 2.726, 18.388], ["N", 1.136, 1.903, 18.283], ["N", 4.175, 1.145, 18.516], ["N", 7.123, 0.563, 18.413], ["N", 4.563, 9.485, 18.476], ["Ta", 0.572, 0.18, 17.521], ["Ta", -2.012, 9.19, 19.687], ["Ta", 0.869, 8.656, 17.654], ["Ta", 4.174, 7.708, 19.454], ["Ta", -4.061, 7.052, 19.301], ["Ta", -0.878, 6.104, 19.374], ["Ta", 2.081, 5.426, 17.604], ["Ta", 4.924, 4.779, 19.626], ["Ta", 8.02, 3.974, 17.82], ["Ta", -0.156, 3.091, 19.503], ["Ta", 3.0, 2.276, 17.586], ["Ta", 5.897, 1.781, 19.369], ["Ta", 8.923, 1.08, 19.542], ["N", 5.798, 8.145, 20.796], ["N", -2.44, 7.34, 20.639], ["N", 0.478, 6.69, 20.913], ["N", 3.418, 6.029, 20.556], ["N", 6.616, 5.192, 20.824], ["N", -1.381, 4.51, 20.737], ["N", 1.433, 3.647, 20.895], ["N", 4.617, 2.985, 20.792], ["N", 7.54, 2.172, 20.773], ["N", -0.547, 1.387, 20.625], ["N", 2.457, 0.674, 20.897], ["N", 5.317, 0.047, 20.88], ["N", 2.837, 8.945, 20.792], ["Ta", 4.466, 9.655, 21.962], ["Ta", -3.636, 8.626, 22.015], ["Ta", -0.871, 7.924, 22.037], ["Ta", 2.318, 7.197, 21.996], ["Ta", 5.222, 6.428, 21.886], ["Ta", -2.972, 5.858, 21.979], ["Ta", 0.336, 4.967, 22.056], ["Ta", 3.259, 4.331, 21.941], ["Ta", 6.342, 3.294, 22.09], ["Ta", 9.356, 2.768, 21.824], ["Ta", 1.093, 1.803, 21.804], ["Ta", 4.201, 1.398, 22.098], ["Ta", 7.042, 0.435, 22.094], ["N", 4.071, 7.747, 23.196], ["N", 7.004, 6.901, 23.223], ["N", -1.208, 6.035, 23.081], ["N", 1.887, 5.552, 23.296], ["N", 5.034, 4.752, 23.237], ["N", 8.032, 4.042, 23.25], ["N", -0.234, 3.13, 23.183], ["N", 2.704, 2.449, 23.142], ["N", 5.703, 1.732, 23.412], ["N", 8.915, 1.033, 23.199], ["N", 0.616, 0.204, 23.228], ["N", -1.972, 9.324, 23.266], ["N", 0.977, 8.395, 23.137], ["Ta", 2.879, 9.05, 26.356], ["Ta", 5.769, 8.13, 24.459], ["Ta", -2.441, 7.496, 26.442], ["Ta", 0.56, 6.531, 26.38], ["Ta", 3.593, 5.8, 24.47], ["Ta", 6.529, 5.157, 24.668], ["Ta", -1.608, 4.664, 24.658], ["Ta", 1.593, 3.73, 24.39], ["Ta", 4.559, 2.885, 26.266], ["Ta", 7.525, 2.069, 24.39], ["Ta", -0.676, 1.549, 24.711], ["Ta", 2.44, 0.635, 24.724], ["Ta", -0.122, 9.605, 24.42], ["N", 2.513, 7.096, 26.139], ["N", 5.361, 6.493, 25.48], ["N", -2.907, 5.785, 25.569], ["N", 0.17, 4.88, 25.513], ["N", 3.263, 4.132, 25.535], ["N", 6.291, 3.448, 25.568], ["N", 9.306, 2.802, 25.417], ["N", 1.099, 1.953, 25.434], ["N", 4.061, 1.092, 25.692], ["N", 7.122, 0.422, 25.603], ["N", 4.593, 9.503, 25.57], ["N", -3.751, 8.688, 25.524], ["N", -0.7, 7.886, 25.61], ["Si", 7.958, 4.295, 15.342], ["Si", 6.095, 7.482, 15.537], ["Si", 9.824, 1.039, 15.523], ["Si", 0.387, 4.265, 15.552], ["Si", -1.397, 7.505, 15.584], ["Si", 2.35, 0.955, 15.451], ["Si", 4.232, 4.278, 15.638], ["Si", 2.491, 7.533, 15.782], ["Si", 6.11, 1.075, 15.603], ["Co", 7.956, 2.106, 14.896], ["Co", 6.046, 5.341, 14.892], ["Co", 4.263, 8.614, 14.941], ["Co", 0.471, 2.093, 14.973], ["Co", -1.402, 5.374, 14.865], ["Co", -3.283, 8.572, 14.951], ["Co", 4.203, 2.127, 15.056], ["Co", 2.307, 5.361, 15.136], ["Co", 0.534, 8.613, 15.178], ["Si", -1.402, 3.172, 14.127], ["Si", -3.308, 6.445, 14.125], ["Si", -5.154, 9.671, 14.095], ["Si", 2.338, 3.209, 14.166], ["Si", 0.487, 6.473, 14.194], ["Si", -1.362, 9.676, 14.204], ["Si", 6.057, 3.176, 14.132], ["Si", 4.192, 6.437, 14.172], ["Si", 2.359, 9.688, 14.175], ["Si", 6.073, 5.348, 12.612], ["Si", 4.217, 8.599, 12.636], ["Si", 7.96, 2.098, 12.613], ["Si", -1.405, 5.362, 12.598], ["Si", -3.28, 8.595, 12.633], ["Si", 0.468, 2.104, 12.638], ["Si", 2.328, 5.36, 12.699], ["Si", 0.483, 8.604, 12.712], ["Si", 4.209, 2.103, 12.677], ["Co", 6.074, 3.175, 11.858], ["Co", 4.186, 6.435, 11.886], ["Co", 2.34, 9.672, 11.885], ["Co", -1.401, 3.182, 11.861], ["Co", -3.296, 6.437, 11.853], ["Co", -5.15, 9.687, 11.851], ["Co", 2.341, 3.199, 11.894], ["Co", 0.478, 6.458, 11.898], ["Co", -1.392, 9.679, 11.916], ["Si", 7.963, 4.263, 11.098], ["Si", 6.076, 7.517, 11.109], ["Si", 9.842, 1.016, 11.108], ["Si", 0.474, 4.287, 11.111], ["Si", -1.404, 7.525, 11.112], ["Si", 2.364, 1.029, 11.105], ["Si", 4.206, 4.272, 11.11], ["Si", 2.336, 7.524, 11.101], ["Si", 6.091, 1.01, 11.109], ["Si", 8.433, 3.661, 28.47], ["Si", 6.518, 6.932, 28.46], ["Si", 10.36, 0.481, 28.408], ["Si", 0.909, 3.656, 28.415], ["Si", -0.958, 6.877, 28.52], ["Si", 2.813, 0.437, 28.464], ["Si", 4.666, 3.749, 28.622], ["Si", 2.85, 6.87, 28.134], ["Si", 6.523, 0.456, 28.384], ["Co", 6.532, 2.588, 29.046], ["Co", 4.643, 5.896, 29.117], ["Co", 2.819, 9.102, 28.827], ["Co", -0.947, 2.605, 29.1], ["Co", -2.857, 5.861, 29.031], ["Co", -4.683, 9.1, 29.075], ["Co", 2.801, 2.601, 29.045], ["Co", 0.97, 5.857, 28.915], ["Co", -0.961, 9.07, 29.06], ["Si", 6.55, 4.787, 29.854], ["Si", 4.663, 8.049, 29.824], ["Si", 8.415, 1.504, 29.814], ["Si", -0.94, 4.768, 29.837], ["Si", -2.843, 8.018, 29.901], ["Si", 0.944, 1.529, 29.852], ["Si", 2.768, 4.784, 29.849], ["Si", 0.974, 8.014, 29.787], ["Si", 4.662, 1.495, 29.863], ["Si", -0.949, 2.606, 31.378], ["Si", -2.83, 5.847, 31.361], ["Si", -4.701, 9.106, 31.373], ["Si", 2.798, 2.609, 31.36], ["Si", 0.93, 5.861, 31.314], ["Si", -0.944, 9.095, 31.364], ["Si", 6.553, 2.603, 31.356], ["Si", 4.668, 5.866, 31.385], ["Si", 2.801, 9.103, 31.286], ["Co", 8.422, 1.507, 32.11], ["Co", 6.551, 4.767, 32.135], ["Co", 4.664, 8.042, 32.118], ["Co", 0.932, 1.521, 32.139], ["Co", -0.944, 4.783, 32.12], ["Co", -2.82, 8.011, 32.15], ["Co", 4.676, 1.516, 32.131], ["Co", 2.788, 4.776, 32.13], ["Co", 0.944, 8.021, 32.089], ["Si", 8.433, 3.679, 32.881], ["Si", 6.541, 6.938, 32.888], ["Si", 10.298, 0.449, 32.893], ["Si", 0.921, 3.693, 32.889], ["Si", -0.932, 6.941, 32.896], ["Si", 2.806, 0.434, 32.893], ["Si", 4.67, 3.686, 32.898], ["Si", 2.8, 6.94, 32.887], ["Si", 6.552, 0.431, 32.889]]}, "run_times": ["r²SCAN relaxation of a bulk crystal, in our DFT code, 2 runs (2 to 3 atoms): 5 to 6 s each on 8 vCPUs (AMD EPYC).", "r²SCAN relaxation of the bulk crystals on their common plane lattice, in our DFT code (2 atoms): 35 s on 8 vCPUs (AMD EPYC).", "search for the stack's forms with the learned potentials PET-MAD-XS and PET-MAD, 2 runs (307 atoms): 2,425 to 3,410 s each on 32 vCPUs (AMD EPYC, Intel Xeon).", "r²SCAN relaxation of the stack, in our DFT code, 7 runs (304 to 310 atoms): 43 to 218 s each on one H200.", "r²SCAN relaxation of the stack, in our DFT code, which ended unfinished (310 atoms): 320 s on one H200.", "r²SCAN single point of a strained bulk crystal, in our DFT code (3 atoms): 24 s on 8 vCPUs (AMD EPYC).", "r²SCAN relaxation of the stack, in our DFT code, 15 runs (307 atoms): 59 to 522 s each on one H100.", "r²SCAN single point, in our DFT code, 6 runs (108 to 307 atoms): 45 to 207 s each on one H100.", "r²SCAN single point, in our DFT code (307 atoms): 195 s on one H200.", "r²SCAN relaxation of one of the parted halves, in our DFT code, 6 runs (108 to 199 atoms): 14 to 104 s each on one H100.", "PBEsol relaxation of a bulk crystal, in our DFT code (3 atoms): 8 s on 8 vCPUs (AMD EPYC).", "PBEsol single point, in our DFT code, 5 runs (108 to 307 atoms): 27 to 115 s each on one H100.", "RPBE relaxation of a bulk crystal, in our DFT code (3 atoms): 11 s on 8 vCPUs (AMD EPYC).", "RPBE single point, in our DFT code, 5 runs (108 to 307 atoms): 28 to 115 s each on one H100.", "r²SCAN transmission in our DFT code, 4 runs (469 atoms): 221 to 670 s each on one H100.", "PBEsol transmission in our DFT code, 2 runs (469 atoms): 211 to 636 s each on one H100.", "LAK transmission in our DFT code, 2 runs (469 atoms): 283 to 804 s each on one H100.", "r²SCAN transmission in our DFT code (469 atoms): 198 s on one H200.", "PBEsol single point, in our DFT code (307 atoms): 104 s on one H200.", "RPBE single point, in our DFT code (307 atoms): 110 s on one H200."]}